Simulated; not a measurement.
{"formula": "CaAgZn5", "space_group": "Pnma", "property": "orbital make-up of the electronic states", "method": {"name": "r²SCAN, with Löwdin's projections of the states", "program": "our DFT code", "known_error": "In our tests on 61 crystals, our DFT code and VASP agreed within 0.05 eV on a centre and 1 point on a share nine times in ten, but another choice of orbitals often changes a share by 10 to 60% of itself, and typically moves a centre by 0.1 eV, or by 0.3 for an early metal's d and 0.7 for a metal's p."}, "notes": ["Our DFT code projects the states on free atoms' orbitals, made orthogonal by Löwdin's method, and our own script averages over energy, so counts and shares are approximate.", "A shell's centre is the mean energy of the middle 80% of its filled states, over all its element's atoms, and its marks are the means around their 10% and 90% points. Its count includes its share of the bonds, so a formally empty shell has one too.", "In our tests against measurement (in arXiv:1505.05245 and arXiv:2007.11150), r²SCAN put the d states of Zn and Cd 1.6 to 3.2 eV too high.", "Energies are from the Fermi level, and states are counted down to −12 eV, or −17 for Zn 3d. A shell may have gaps between its marks, so its centre is a mean and needn't be a level. Weight in a distant band can pull a mark far out, and the centre too.", "Densities of states are of both spins, and are converged to about 5%, except beside narrow peaks and in dips. Those at the Fermi level are averaged over about 0.1 eV, so beside a steep edge they take in its tail.", "The empty d shell of Ca is projected on for the shares, and not for the counts.", "The d shell of Ca is wide enough to take in part of the neighbours' states, so its weight at the Fermi level can be too high."], "caution": "Some of these results are doubtful; see the notes after them.", "values": {"filled_shells": {"Ag 4d": {"electrons_per_atom": 9.9, "centre_eV": -5.05, "lower_mark_eV": -6.0, "upper_mark_eV": -4.3}, "Zn 3d": {"electrons_per_atom": 10.0, "centre_eV": -7.64, "lower_mark_eV": -8.2, "upper_mark_eV": -7.1}}, "states_at_the_fermi_level_per_eV_per_atom": 0.22, "mean_states_per_eV_per_atom_in_ranges_from_the_fermi_level": {"−1.5 to 0 eV": 0.34, "−0.3 to 0 eV": 0.33, "0 to 0.3 eV": 0.2, "0 to 1.5 eV": 0.24}, "shares_at_the_fermi_level_percent": {"Ca 3d": 23, "Ag 4d": 2, "Zn 3d": 1, "the rest": 74}, "states_at_the_fermi_level_per_eV_per_atom_of_its_element": {"Ca 3d": 0.35, "Ag 4d": 0.029, "Zn 3d": 0.004}}, "structure": {"cell": {"a": 8.378, "b": 5.166, "c": 10.777}, "sites": [["Ca", "4c", 0.2388, 0.25, 0.0626], ["Ag", "4c", 0.3622, 0.25, 0.3624], ["Zn", "4c", 0.0898, 0.25, 0.5172], ["Zn", "4c", 0.1889, 0.25, 0.7505], ["Zn", "4c", 0.443, 0.25, 0.6016], ["Zn", "8d", 0.063, 0.0078, 0.3124]], "relaxed_in": "r²SCAN", "starting_structure": "a guess, made by putting other elements into another crystal's structure, and relaxing or resizing it with learned potentials"}, "ground_state": {"method": "r²SCAN", "program": "our DFT code", "energy_above_hull_meV_per_atom": 0, "magnetic_order": "none"}, "notes_on_the_results": {"notes": ["Within 1.5 eV of the Fermi level the density of states, per eV and atom and averaged over about 0.1 eV, is highest (0.40) at −0.25 eV. Within 1.5 eV of the Fermi level it is lowest (0.15) at +0.60 eV.", "The rest of the states lies in shells that aren't named, such as most elements' outer s, or in no orbital, as between the atoms. At the Fermi level it is so large that the named shells are a poor description. Most metals' empty p shells aren't projected on, so their neighbours' counts and shares take in part of that weight."]}, "run_times": {"this_property": ["Our DFT code, r²SCAN single point with density of states, 2 runs (28 atoms, 140 k-points, 624-point k-mesh for the density of states): 3.4 to 3.5 min each on 16 vCPUs (Intel Xeon).", "Of these, the runs added for the analysis of the shells (methods run: r²SCAN) used 54 vCPU-minutes.", "Of these, the runs added for the analysis of the Fermi level (methods run: r²SCAN) used 55 vCPU-minutes.", "A calculation may also rest on runs that weren't added for it."]}}